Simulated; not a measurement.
{"formula": "GdTaO4", "space_group": "Cmc2_1", "property": "Mössbauer parameters", "of": {"nucleus": "155Gd"}, "method": {"name": "r²SCAN", "program": "our DFT code", "known_error": "In our tests its isomer shifts missed 17 measured ones by 0.02 mm/s on average, of a range of 0.7."}, "notes": ["The parameters are for atoms at rest. Velocities are for the γ ray of 86.5 keV. The coupling is eQVzz, for the ground level's tabulated quadrupole moment Q of +1270 mb (Stone, IAEA, INDC(NDS)-0833, 2021).", "The isomer shift is against a source in SmPd₃, from the density at the nucleus by a straight line that is fitted to the measured shifts of 17 sites. Thirteen of those sites are in closely related silicides, and none is in an oxide. In our tests on three metals, Vzz was 0.4 to 1.6 times the measured one.", "Spin–orbit coupling is left out, which can move the gradients at and beside Gd and Ta. In our tests it moved some heavy elements' by next to nothing, and Bi's in Bi₂Se₃ by over half.", "The gradients are those of the magnetic state, whose order, uneven filling of the orbitals or slight distortion can give a site a gradient or an asymmetry that the structure's symmetry forbids.", "The remaining notes are on the crystal's structure and ground state.", "In a wide-gap oxide of Ti, V, Nb, Ta, Mo or W, the gap in r²SCAN is typically 0 to 15% below the measured edge of absorption, by our tests.", "r²SCAN can choose the wrong magnetic order, or give one to a crystal that really has none."], "structure": {"cell": {"a": 3.88, "b": 14.958, "c": 5.468}, "sites": [["Gd", "4a", 0, 0.1865, 0], ["Ta", "4a", 0, 0.4152, 0.0564], ["O", "4a", 0, 0.0949, 0.6039], ["O", "4a", 0, 0.2995, 0.2739], ["O", "4a", 0, 0.3341, 0.7835], ["O", "4a", 0, 0.473, 0.398]], "relaxed_in": "r²SCAN", "starting_structure": "a calculated one from the Alexandria database"}, "values": {"sites": {"Gd": {"isomer_shift_mm_per_s": 0.6, "quadrupole_coupling_mm_per_s": 11.57, "Vzz_1e21_V_per_m2": 26.3, "asymmetry": 0.13, "Vzz_axis": "towards a neighbouring O"}}}, "ground_state": {"method": "r²SCAN", "program": "our DFT code", "energy_above_hull_meV_per_atom": 70, "magnetic_order": "antiferromagnetic"}, "repeats": [{"of": "a Mössbauer calculation", "report": ["Mössbauer parameters of ¹⁵⁵Gd, by VASP in r²SCAN, for the crystal at rest. Every atom is held where it was in our DFT code's calculation of the quadrupole splitting.", "Gd: quadrupole coupling eQVzz +11.08 mm/s, from Vzz = +25.2 towards a neighbouring O and η = 0.13.", "Vzz is in 10²¹ V/m², and the coupling is for Q = +1270 mb, which is the ground level's.", "Spin–orbit coupling is left out, which can move the gradients at and beside Gd and Ta.", "By ABINIT in r²SCAN, with every atom held where it was in our DFT code's calculation, the isomer shift of ¹⁵⁵Gd is +0.59 mm/s at Gd. ABINIT freezes the core electrons, so it has a straight-line calibration of its own, which misses 17 measured sites by 0.03 mm/s on average.", "ABINIT's shift is for our DFT code's structure, and comes from a line of its own, fitted to nearly the same measured crystals. The number of sites follows from the structure, which the repeat holds, so it isn't checked."], "run_times": {"this_calculation": ["ABINIT, r²SCAN electron densities at the nuclei with their ground state (12 atoms, 60 k-points, spin-polarised): 8.5 min on 16 vCPUs (Intel Xeon)."]}}], "notes_on_the_results": {"notes": ["No hyperfine field is given, since in our tests at Eu and Gd its contact part was 3 to 8 times the whole measured field.", "The remaining notes are on the crystal's structure and ground state.", "The crystal lies 70 meV per atom above another structure of this formula, one from the Materials Project in space group P2/c."]}}